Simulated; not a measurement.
{"material": "Ni₂Si on BP(110)", "family": "semiconductors under one contact", "design": {"semiconductor": "BP", "face": "(110)", "contact": "Ni2Si"}, "name": "Ni₂Si on BP(110)", "semiconductor": "BP", "semiconductor_face": "(110)", "contact": "Ni2Si", "contact_structure": "Co₂Si type", "contact_space_group": "Pnma", "spin": "none, so any magnetic order is left out", "terminating_element": null, "segregated_element": null, "method": "Periodic cells of alternating semiconductor and contact, each with two interfaces and its own orientation of the contact, which takes the strain. The learned potential PET-MAD chose each cell's endings and arrangement. Our DFT code then relaxed all but the semiconductor's middle in r²SCAN (PAW, 480 eV). A barrier joins r²SCAN's Fermi level to the bulk's HSE06 band edges through the electrostatic potential in that middle, with spin–orbit coupling in the valence edge. It and the interface energy are means of the cell's two interfaces. The interface energy is against the bulk semiconductor and the strained contact, whose strain energy is the learned potential's, at the chemical potentials given, which are in the middle of any range that is left free, and against the pure element for any added atoms. That with no reservoir has each cell at the potentials that favour it least, of those that the two crystals allow. A relaxation has settled once its forces are under 0.12 eV/Å and the next step promises under 0.03 eV, or once they are under 0.35 eV/Å and two steps have gained under 0.03 eV.", "check_against_measurements": {"summary": "The calculated electron barriers were compared with 84 published values, for cleanly laid metals and a few silicides on 16 semiconductors, and their difference between two semiconductors under one contact was 0.42 eV off (root mean square), or 0.38 eV without two partly finished cases. Diamond, SiC, GaN and ZnO were then set aside, as their barriers had been 0.6 to 1.2 eV off in separate checks of changing the contact, and on the other eleven it was 0.30 eV off, against 0.58 eV for predicting none, with barriers that were 0.16 eV too low on average, and nearly 0.4 eV on ZnS, ZnTe and CdTe. The difference between two contacts on one III–V crystal was worse than predicting none, and so was that between two nitrides or other such compounds on Si or Ge. On Ge, counting a later comparison, six of the seven contacts that were calculated under 0.35 eV measure 0.49 to 0.60. The ordered alloys, InAs, GaSb, AlSb, AlP, BP, BAs, BeTe, CdSe, the polar faces of CdS, compound contacts on any of these but Si and Ge, hole barriers, interface energies and the effect of changing the face are unchecked.", "properties": {"electron barrier": {"bar": "missed, with an error in a change of 0.42 eV, against a bar of 0.40 and 1.50 for predicting no change, once two partly finished cases are counted", "least_change_taken_as_resolved": "0.45 eV"}}, "failed": {"a barrier's change between two contacts on one III–V crystal": "an error in a change of 0.22 eV, against a bar of 0.40 and 0.17 for predicting no change", "a barrier's change between two nitrides or other such compounds on Si or Ge": "an error in a change of 0.36 eV, against a bar of 0.40 and 0.26 for predicting no change"}}, "notes": ["every interface is clean and at 0 K; the search lets the outer 3 to 4 Å of each crystal mix, which for a reactive metal can take up most or all of the contact, as that may be only 11 Å thick", "the search is short and can miss the lowest arrangement, and the barriers have no image lowering or band bending", "the k-mesh is shifted to leave out the zone's centre, so states at a band's very edge aren't sampled; a negative barrier means that the Fermi level lies in the band, and its size is rough", "VASP supplied the band edges' small steps from the k-mesh to the true extrema, and the spin–orbit shift"], "caution": "Some of these results are doubtful; see the notes after them.", "electron_barrier_eV": 1.27, "hole_barrier_eV": 0.68, "hse06_band_gap_eV": 1.95, "interface_energy_J_per_m2": 2.01, "interface_energy_with_no_reservoir_J_per_m2": 2.25, "values_are": "means over the cells", "cells_without_a_result": 0, "barrier_standard_error_eV": 0.1, "barrier_standard_error_is": "from the 0.14 eV by which such a contact's cells usually scatter", "chemical_potentials_against_the_elements_eV": {"B": -0.48, "P": -0.48, "Ni": -0.4, "Si": -0.79}, "cells": [{"contact_face": "(001)", "contact_strains_percent": [6.1, 0.1], "area_angstrom2": 58.1, "formula": "B48Ni50P48Si24", "electron_barrier_eV": 1.33, "hole_barrier_eV": 0.62, "interface_energy_J_per_m2": 2.03, "k_mesh": [4, 4, 1], "largest_force_eV_per_angstrom": 0.057, "relaxation_settled": true, "thickest_mixed_layer_angstrom": 0.0, "contact_atoms": 74, "contact_atoms_over_3.6_angstrom_from_the_semiconductors": 50, "structure_from_the_learned_potential": {"lattice_angstrom": [[6.409, 0.0, 0.0], [0.0, 9.064, 0.0], [-1.615, -2.276, 33.443]], "species": ["Ni", "Ni", "Ni", "Si", "Si", "Si", "Ni", "Ni", "Ni", "Ni", "Ni", "Ni", "Si", "Si", "Si", "Ni", "Ni", "Ni", "Ni", "P", "B", "B", "B", "P", "P", "B", "P", "P", "B", "P", "B", "P", "B", "P", "B", "B", "P", "B", "P", "B", "P", "B", "P", "B", "P", "B", "P", "B", "P", "B", "P", "B", "P", "B", "P", "B", "P", "B", "P", "B", "P", "B", "P", "B", "P", "B", "P", "B", "P", "B", "P", "B", "P", "B", "P", "B", "P", "B", "P", "B", "P", "B", "P", "B", "P", "B", "P", "B", "P", "B", "P", "B", "P", "B", "P", "B", "P", "B", "P", "B", "P", "B", "B", "P", "P", "B", "P", "P", "P", "B", "P", "B", "B", "B", "P", "Ni", "Ni", "Ni", "Ni", "Si", "Si", "Si", "Ni", "Ni", "Ni", "Ni", "Ni", "Ni", "Si", "Si", "Si", "Ni", "Ni", "Ni", "Ni", "Ni", "Ni", "Si", "Si", "Si", "Ni", "Ni", "Ni", "Ni", "Ni", "Ni", "Si", "Si", "Si", "Ni", "Ni", "Ni", "Ni", "Ni", "Ni", "Si", "Si", "Si", "Ni", "Ni", "Ni", "Ni", "Ni", "Ni", "Si", "Si", "Si", "Ni", "Ni", "Ni"], "cartesian_positions_angstrom": [[4.614, 8.022, -13.044], [2.545, 1.967, -12.824], [0.726, 4.593, -12.881], [0.41, 7.176, -12.44], [2.954, 4.344, -12.303], [4.783, 1.089, -12.332], [4.919, 5.639, -12.444], [2.197, 8.52, -12.076], [0.203, 2.278, -11.943], [4.239, 2.674, -10.881], [6.33, 8.978, -10.988], [1.704, 6.041, -10.937], [3.677, 7.132, -11.124], [6.02, 4.301, -10.835], [1.783, 1.202, -10.588], [5.801, 6.566, -10.44], [1.794, 3.57, -10.526], [3.869, 0.274, -10.378], [3.877, 5.041, -10.225], [0.042, 8.01, -8.923], [1.624, 6.833, -8.916], [4.769, 2.215, -8.837], [1.637, 2.259, -8.781], [3.25, 3.411, -8.781], [6.416, 3.307, -8.756], [4.766, 6.825, -8.723], [3.221, 7.977, -8.735], [1.607, 5.684, -7.292], [6.398, 0.01, -7.23], [4.795, 1.116, -7.24], [6.423, 4.536, -7.219], [4.825, 5.66, -7.201], [3.213, 4.57, -7.194], [1.608, 1.129, -7.21], [3.195, 0.013, -7.148], [4.815, 6.796, -5.6], [3.204, 3.405, -5.614], [4.812, 2.27, -5.624], [3.203, 7.921, -5.592], [1.599, 6.791, -5.632], [0.007, 3.405, -5.612], [1.601, 2.27, -5.605], [0.002, 7.932, -5.625], [0.0, 0.0, -4.006], [4.807, 5.665, -4.006], [0.0, 4.532, -4.006], [4.807, 1.133, -4.006], [3.205, 0.0, -4.006], [1.602, 5.665, -4.006], [3.205, 4.532, -4.006], [1.602, 1.133, -4.006], [1.602, 2.266, -2.403], [0.0, 7.931, -2.403], [1.602, 6.798, -2.403], [0.0, 3.399, -2.403], [4.807, 2.266, -2.403], [3.205, 7.931, -2.403], [4.807, 6.798, -2.403], [3.205, 3.399, -2.403], [3.205, 4.532, -0.801], [1.602, 1.133, -0.801], [3.205, 9.064, -0.801], [1.602, 5.665, -0.801], [6.409, 4.532, -0.801], [4.807, 1.133, -0.801], [6.409, 9.064, -0.801], [4.807, 5.665, -0.801], [4.807, 6.798, 0.801], [3.205, 3.399, 0.801], [4.807, 2.266, 0.801], [3.205, 7.931, 0.801], [1.602, 6.798, 0.801], [0.0, 3.399, 0.801], [1.602, 2.266, 0.801], [0.0, 7.931, 0.801], [0.0, 0.0, 2.403], [4.807, 5.665, 2.403], [0.0, 4.532, 2.403], [4.807, 1.133, 2.403], [3.205, 0.0, 2.403], [1.602, 5.665, 2.403], [3.205, 4.532, 2.403], [1.602, 1.133, 2.403], [1.602, 2.266, 4.006], [0.0, 7.931, 4.006], [1.602, 6.798, 4.006], [0.0, 3.399, 4.006], [4.807, 2.266, 4.006], [3.205, 7.931, 4.006], [4.807, 6.798, 4.006], [3.205, 3.399, 4.006], [3.205, 4.533, 5.625], [1.596, 1.12, 5.59], [3.208, -0.004, 5.6], [1.597, 5.668, 5.613], [-0.007, 4.534, 5.607], [4.805, 1.131, 5.624], [-0.008, -0.01, 5.633], [4.808, 5.669, 5.613], [1.586, 2.274, 7.146], [6.408, 3.39, 7.211], [1.602, 6.829, 7.192], [4.812, 6.796, 7.222], [3.214, 7.92, 7.199], [3.184, 3.377, 7.24], [4.788, 2.271, 7.232], [6.406, 7.944, 7.29], [1.61, 1.171, 8.732], [4.802, 5.564, 8.757], [3.154, 0.02, 8.721], [1.64, 5.671, 8.78], [6.434, 4.521, 8.781], [3.155, 4.475, 8.838], [0.013, 0.03, 8.912], [4.838, 1.198, 8.923], [2.263, 7.298, 10.226], [2.258, 2.532, 10.375], [0.176, 5.824, 10.52], [4.182, 8.826, 10.444], [0.172, 3.46, 10.59], [4.404, 6.557, 10.837], [2.058, 0.325, 11.122], [0.087, 8.297, 10.933], [4.719, 2.17, 10.989], [2.623, 4.93, 10.883], [4.999, 4.535, 11.946], [0.582, 1.714, 12.078], [3.297, 7.893, 12.442], [3.17, 3.343, 12.334], [1.334, 6.6, 12.3], [5.204, 0.366, 12.441], [5.517, 6.852, 12.884], [0.931, 4.222, 12.829], [3.001, 1.212, 13.043], [0.836, 8.676, 13.571], [3.149, 5.562, 13.412], [5.205, 2.484, 13.728], [2.786, 7.599, 14.52], [5.323, 4.834, 14.164], [1.055, 1.986, 14.253], [0.824, 6.259, 14.615], [2.926, 3.279, 14.534], [4.721, -0.1, 14.556], [2.316, 0.51, 15.474], [4.627, 6.584, 15.437], [0.503, 3.853, 15.416], [0.078, 8.066, 15.792], [2.47, 5.127, 15.703], [4.214, 1.801, 15.76], [2.219, 7.227, 16.64], [4.521, 4.15, 16.341], [0.018, 1.345, 16.258], [0.011, 5.882, 17.185], [2.22, 2.693, 16.803], [4.517, 8.682, 17.109], [2.461, 0.59, 17.736], [4.206, 6.331, 17.687], [0.083, 3.54, 17.655], [0.498, 8.381, 18.03], [2.305, 5.034, 17.964], [4.633, 2.054, 18.009], [2.919, 7.812, 18.912], [4.716, 4.43, 18.89], [0.82, 1.725, 18.826], [1.052, 6.514, 19.19], [2.784, 3.063, 18.924], [5.323, 0.301, 19.282], [3.15, 1.031, 20.029], [5.202, 7.015, 19.716], [0.839, 4.14, 19.878]]}, "structure_relaxed_in_r2scan": {"lattice_angstrom": [[6.409, 0.0, 0.0], [0.0, 9.064, 0.0], [-1.578, -2.273, 33.425]], "species": ["Ni", "Ni", "Ni", "Si", "Si", "Si", "Ni", "Ni", "Ni", "Ni", "Ni", "Ni", "Si", "Si", "Si", "Ni", "Ni", "Ni", "Ni", "P", "B", "B", "B", "P", "P", "B", "P", "P", "B", "P", "B", "P", "B", "P", "B", "B", "P", "B", "P", "B", "P", "B", "P", "B", "P", "B", "P", "B", "P", "B", "P", "B", "P", "B", "P", "B", "P", "B", "P", "B", "P", "B", "P", "B", "P", "B", "P", "B", "P", "B", "P", "B", "P", "B", "P", "B", "P", "B", "P", "B", "P", "B", "P", "B", "P", "B", "P", "B", "P", "B", "P", "B", "P", "B", "P", "B", "P", "B", "P", "B", "P", "B", "B", "P", "P", "B", "P", "P", "P", "B", "P", "B", "B", "B", "P", "Ni", "Ni", "Ni", "Ni", "Si", "Si", "Si", "Ni", "Ni", "Ni", "Ni", "Ni", "Ni", "Si", "Si", "Si", "Ni", "Ni", "Ni", "Ni", "Ni", "Ni", "Si", "Si", "Si", "Ni", "Ni", "Ni", "Ni", "Ni", "Ni", "Si", "Si", "Si", "Ni", "Ni", "Ni", "Ni", "Ni", "Ni", "Si", "Si", "Si", "Ni", "Ni", "Ni", "Ni", "Ni", "Ni", "Si", "Si", "Si", "Ni", "Ni", "Ni"], "cartesian_positions_angstrom": [[4.583, 8.02, -13.036], [2.531, 1.934, -12.854], [0.666, 4.625, -12.89], [0.387, 7.202, -12.429], [2.901, 4.319, -12.304], [4.794, 1.09, -12.335], [4.855, 5.634, -12.436], [2.18, 8.535, -12.092], [0.192, 2.308, -11.936], [4.187, 2.693, -10.924], [6.334, 8.989, -10.986], [1.685, 6.026, -10.962], [3.642, 7.144, -11.126], [5.978, 4.312, -10.825], [1.791, 1.206, -10.605], [5.768, 6.568, -10.467], [1.764, 3.553, -10.496], [3.861, 0.272, -10.4], [3.834, 5.049, -10.238], [0.05, 7.986, -8.916], [1.654, 6.836, -8.912], [4.766, 2.206, -8.823], [1.64, 2.278, -8.764], [3.264, 3.408, -8.765], [6.4, 3.316, -8.757], [4.794, 6.845, -8.704], [3.244, 7.982, -8.731], [1.614, 5.689, -7.292], [6.407, 0.006, -7.228], [4.797, 1.104, -7.232], [6.426, 4.542, -7.219], [4.827, 5.665, -7.192], [3.216, 4.572, -7.188], [1.608, 1.124, -7.211], [3.197, 0.014, -7.139], [4.817, 6.8, -5.597], [3.205, 3.4, -5.614], [4.816, 2.269, -5.623], [3.203, 7.92, -5.588], [1.602, 6.79, -5.632], [0.01, 3.406, -5.614], [1.601, 2.27, -5.608], [0.007, 7.929, -5.623], [0.0, 0.0, -4.006], [4.807, 5.665, -4.006], [0.0, 4.532, -4.006], [4.807, 1.133, -4.006], [3.205, 0.0, -4.006], [1.602, 5.665, -4.006], [3.205, 4.532, -4.006], [1.602, 1.133, -4.006], [1.602, 2.266, -2.403], [0.0, 7.931, -2.403], [1.602, 6.798, -2.403], [0.0, 3.399, -2.403], [4.807, 2.266, -2.403], [3.205, 7.931, -2.403], [4.807, 6.798, -2.403], [3.205, 3.399, -2.403], [3.205, 4.532, -0.801], [1.602, 1.133, -0.801], [3.205, 9.064, -0.801], [1.602, 5.665, -0.801], [6.409, 4.532, -0.801], [4.807, 1.133, -0.801], [6.409, 9.064, -0.801], [4.807, 5.665, -0.801], [4.807, 6.798, 0.801], [3.205, 3.399, 0.801], [4.807, 2.266, 0.801], [3.205, 7.931, 0.801], [1.602, 6.798, 0.801], [0.0, 3.399, 0.801], [1.602, 2.266, 0.801], [0.0, 7.931, 0.801], [0.0, 0.0, 2.403], [4.807, 5.665, 2.403], [0.0, 4.532, 2.403], [4.807, 1.133, 2.403], [3.205, 0.0, 2.403], [1.602, 5.665, 2.403], [3.205, 4.532, 2.403], [1.602, 1.133, 2.403], [1.602, 2.266, 4.006], [0.0, 7.931, 4.006], [1.602, 6.798, 4.006], [0.0, 3.399, 4.006], [4.807, 2.266, 4.006], [3.205, 7.931, 4.006], [4.807, 6.798, 4.006], [3.205, 3.399, 4.006], [3.214, 4.534, 5.623], [1.6, 1.122, 5.589], [3.214, 0.001, 5.597], [1.602, 5.665, 5.613], [-0.002, 4.535, 5.609], [4.812, 1.13, 5.623], [-0.001, -0.008, 5.632], [4.816, 5.67, 5.614], [1.593, 2.278, 7.14], [6.414, 3.388, 7.211], [1.613, 6.836, 7.188], [4.824, 6.806, 7.22], [3.224, 7.929, 7.193], [3.194, 3.368, 7.232], [4.804, 2.269, 7.228], [6.421, 7.954, 7.292], [1.642, 1.181, 8.732], [4.797, 5.58, 8.758], [3.192, 0.044, 8.704], [1.661, 5.672, 8.765], [6.447, 4.541, 8.765], [3.164, 4.47, 8.824], [0.052, 0.036, 8.912], [4.856, 1.185, 8.916], [2.231, 7.307, 10.241], [2.26, 2.53, 10.404], [0.162, 5.812, 10.497], [4.163, 8.83, 10.469], [0.19, 3.465, 10.606], [4.377, 6.572, 10.829], [2.037, 0.337, 11.129], [0.081, 8.284, 10.962], [4.735, 2.185, 10.989], [2.586, 4.951, 10.926], [5.004, 4.567, 11.941], [0.581, 1.73, 12.096], [3.255, 7.892, 12.437], [3.197, 3.349, 12.338], [1.302, 6.575, 12.307], [5.199, 0.396, 12.43], [5.478, 6.885, 12.894], [0.936, 4.19, 12.857], [2.989, 1.214, 13.035], [0.842, 8.672, 13.561], [3.147, 5.558, 13.46], [5.194, 2.507, 13.758], [2.8, 7.615, 14.514], [5.328, 4.85, 14.158], [1.026, 1.981, 14.263], [0.815, 6.262, 14.61], [2.887, 3.27, 14.534], [4.716, -0.1, 14.536], [2.305, 0.515, 15.456], [4.611, 6.585, 15.429], [0.466, 3.847, 15.426], [0.048, 8.058, 15.778], [2.409, 5.104, 15.716], [4.198, 1.798, 15.749], [2.208, 7.228, 16.613], [4.482, 4.157, 16.326], [-0.004, 1.338, 16.258], [-0.004, 5.871, 17.175], [2.205, 2.696, 16.817], [4.489, 8.689, 17.106], [2.416, 0.573, 17.712], [4.2, 6.33, 17.684], [0.05, 3.524, 17.653], [0.473, 8.379, 18.004], [2.309, 5.046, 17.971], [4.615, 2.052, 18.002], [2.895, 7.805, 18.896], [4.723, 4.431, 18.895], [0.826, 1.73, 18.82], [1.036, 6.514, 19.165], [2.806, 3.083, 18.916], [5.34, 0.319, 19.273], [3.163, 1.026, 19.969], [5.206, 7.038, 19.671], [0.855, 4.14, 19.867]]}}, {"contact_face": "(100)", "contact_strains_percent": [-0.9, -5.8], "area_angstrom2": 72.6, "formula": "B59Ni77P62Si36", "electron_barrier_eV": 1.2, "hole_barrier_eV": 0.74, "interface_energy_J_per_m2": 1.99, "rough_electron_barriers_at_the_semiconductors_upper_and_lower_faces_from_the_field_in_its_middle_eV": [1.32, 1.09], "k_mesh": [4, 4, 1], "largest_force_eV_per_angstrom": 0.119, "relaxation_settled": true, "thickest_mixed_layer_angstrom": 0.0, "contact_atoms": 113, "contact_atoms_over_3.6_angstrom_from_the_semiconductors": 81, "structure_from_the_learned_potential": {"lattice_angstrom": [[-6.409, 4.532, 0.0], [-3.205, -9.064, 0.0], [-0.898, 5.816, 36.827]], "species": ["Ni", "Ni", "Ni", "Ni", "Ni", "Ni", "Ni", "Ni", "Ni", "Si", "Si", "Si", "Si", "Si", "Si", "Ni", "Ni", "Ni", "Ni", "Ni", "Ni", "Ni", "Ni", "Ni", "P", "P", "P", "P", "P", "B", "P", "B", "B", "B", "P", "P", "B", "B", "P", "P", "B", "B", "B", "P", "B", "P", "B", "P", "B", "P", "B", "P", "B", "P", "B", "P", "B", "P", "B", "P", "B", "P", "B", "P", "B", "P", "B", "P", "B", "P", "B", "P", "B", "P", "B", "P", "B", "P", "B", "P", "B", "P", "B", "P", "B", "P", "B", "P", "B", "P", "B", "P", "B", "P", "B", "P", "B", "P", "B", "P", "B", "P", "B", "P", "B", "P", "B", "P", "B", "P", "B", "P", "B", "P", "B", "P", "B", "P", "B", "P", "B", "P", "B", "P", "P", "B", "B", "B", "B", "P", "P", "B", "P", "P", "B", "P", "P", "B", "B", "B", "B", "P", "P", "P", "P", "Ni", "Ni", "Ni", "Ni", "Ni", "Ni", "Ni", "Ni", "Si", "Si", "Si", "Si", "Si", "Si", "Ni", "Ni", "Ni", "Ni", "Ni", "Ni", "Ni", "Ni", "Ni", "Ni", "Ni", "Ni", "Si", "Si", "Si", "Si", "Si", "Si", "Ni", "Ni", "Ni", "Ni", "Ni", "Ni", "Ni", "Ni", "Ni", "Ni", "Ni", "Ni", "Si", "Si", "Si", "Si", "Si", "Si", "Ni", "Ni", "Ni", "Ni", "Ni", "Ni", "Ni", "Ni", "Ni", "Ni", "Ni", "Ni", "Si", "Si", "Si", "Si", "Si", "Si", "Ni", "Ni", "Ni", "Ni", "Ni", "Ni", "Ni", "Ni", "Ni", "Ni", "Ni", "Ni", "Si", "Si", "Si", "Si", "Si", "Si", "Ni", "Ni", "Ni"], "cartesian_positions_angstrom": [[-3.578, -5.389, -13.462], [-6.475, 0.681, -13.178], [-3.622, 2.016, -13.143], [-3.861, -8.435, -12.995], [-7.023, -2.43, -12.907], [-4.042, -0.658, -12.645], [-2.753, -3.026, -12.369], [-5.832, -4.701, -12.338], [-5.98, 2.99, -12.162], [-1.731, -5.02, -12.153], [-4.84, -6.748, -11.846], [-4.833, -2.714, -11.665], [-8.001, -4.213, -11.58], [-1.791, -1.126, -11.585], [-5.035, 1.042, -11.252], [-6.184, -0.9, -11.069], [-3.711, -4.938, -10.999], [-7.039, -6.183, -10.8], [-7.356, 1.366, -10.723], [-8.312, -2.214, -10.689], [-2.871, 0.605, -10.514], [-3.626, -8.592, -10.532], [-6.22, -3.521, -10.103], [-3.301, -2.925, -9.903], [-4.843, -7.08, -9.058], [-3.153, -5.651, -8.983], [-3.185, -0.972, -8.921], [-6.466, 3.5, -8.898], [-6.383, -1.143, -8.888], [-1.603, -2.221, -8.851], [-6.421, -5.479, -8.825], [-4.802, 2.482, -8.847], [-4.805, -2.225, -8.75], [-7.942, -2.262, -8.732], [-4.798, 1.185, -7.317], [-1.598, -3.389, -7.286], [-6.392, 0.048, -7.277], [-3.201, -4.534, -7.254], [-8.023, -3.41, -7.194], [-4.778, -3.37, -7.189], [-3.235, -0.016, -7.19], [0.001, -0.031, -7.183], [-6.381, -4.477, -7.145], [-1.607, 1.043, -7.09], [-4.802, -2.259, -5.586], [-6.409, -5.662, -5.599], [-4.802, 2.261, -5.633], [-6.4, -1.108, -5.644], [-1.608, -2.281, -5.624], [-3.194, -5.658, -5.633], [-4.805, -6.778, -5.593], [-3.216, -1.144, -5.6], [-8.006, -2.256, -5.605], [-6.407, 3.376, -5.601], [-3.205, 0.0, -4.006], [-4.807, -3.399, -4.006], [-6.409, -4.532, -4.006], [-4.807, 1.133, -4.006], [0.0, 0.0, -4.006], [-1.602, -3.399, -4.006], [-3.205, -4.532, -4.006], [-1.602, 1.133, -4.006], [-6.409, 0.0, -4.006], [-8.012, -3.399, -4.006], [-4.807, -6.798, -2.403], [-3.205, -1.133, -2.403], [-4.807, -2.266, -2.403], [-6.409, -5.665, -2.403], [-8.012, -2.266, -2.403], [-6.409, 3.399, -2.403], [-1.602, -2.266, -2.403], [-3.205, -5.665, -2.403], [-4.807, 2.266, -2.403], [-6.409, -1.133, -2.403], [-3.205, -4.532, -0.801], [-1.602, 1.133, -0.801], [-3.205, 0.0, -0.801], [-4.807, -3.399, -0.801], [-6.409, 0.0, -0.801], [-8.012, -3.399, -0.801], [0.0, 0.0, -0.801], [-1.602, -3.399, -0.801], [-6.409, -4.532, -0.801], [-4.807, 1.133, -0.801], [-1.602, -2.266, 0.801], [-3.205, -5.665, 0.801], [-4.807, -6.798, 0.801], [-3.205, -1.133, 0.801], [-4.807, 2.266, 0.801], [-6.409, -1.133, 0.801], [-8.012, -2.266, 0.801], [-6.409, 3.399, 0.801], [-4.807, -2.266, 0.801], [-6.409, -5.665, 0.801], [0.0, 0.0, 2.403], [-1.602, -3.399, 2.403], [-3.205, -4.532, 2.403], [-1.602, 1.133, 2.403], [-6.409, -4.532, 2.403], [-4.807, 1.133, 2.403], [-6.409, 0.0, 2.403], [-8.012, -3.399, 2.403], [-3.205, 0.0, 2.403], [-4.807, -3.399, 2.403], [-8.012, -2.266, 4.006], [-6.409, 3.399, 4.006], [-1.602, -2.266, 4.006], [-3.205, -5.665, 4.006], [-4.807, -2.266, 4.006], [-6.409, -5.665, 4.006], [-4.807, 2.266, 4.006], [-6.409, -1.133, 4.006], [-4.807, -6.798, 4.006], [-3.205, -1.133, 4.006], [-6.422, -0.008, 5.614], [-8.01, -3.393, 5.634], [-0.005, 0.019, 5.566], [-1.62, -3.402, 5.618], [-3.199, -0.004, 5.629], [-4.803, -3.395, 5.622], [-6.406, -4.539, 5.626], [-4.806, 1.104, 5.569], [-3.208, -4.542, 5.628], [-1.6, 1.142, 5.622], [-6.408, 3.376, 7.096], [-4.826, 2.24, 7.11], [-1.614, -2.238, 7.203], [-4.811, -2.232, 7.215], [-4.787, -6.798, 7.241], [-6.423, -1.137, 7.239], [-6.419, -5.707, 7.234], [-8.011, -2.258, 7.256], [-3.194, -5.656, 7.282], [-3.224, -1.1, 7.306], [-6.314, 4.429, 8.67], [-4.904, 1.157, 8.732], [-4.849, -3.416, 8.767], [-6.425, -4.539, 8.786], [-6.437, -0.027, 8.82], [-3.192, -4.434, 8.828], [-3.212, 0.153, 8.865], [-1.576, -3.31, 8.886], [-4.721, -7.986, 8.888], [-8.033, -3.42, 8.906], [-5.63, 2.932, 9.93], [-4.791, -6.233, 10.307], [-7.967, -0.436, 10.36], [-5.536, -1.152, 10.591], [-7.178, -4.952, 10.731], [-1.164, -2.095, 10.76], [-4.449, -3.464, 10.85], [-2.27, 0.326, 10.891], [-8.64, -2.769, 11.008], [-3.373, -1.548, 11.373], [-6.49, -2.932, 11.734], [-3.309, -5.389, 11.759], [-3.238, 2.18, 11.716], [-6.464, 0.574, 11.713], [-0.168, -0.02, 11.914], [-5.453, 2.559, 12.161], [-2.399, -3.446, 12.347], [-5.469, -4.922, 12.443], [-4.262, 0.208, 12.658], [-4.34, -7.241, 12.838], [-7.55, -1.211, 12.847], [-1.786, -1.069, 13.176], [-4.704, -2.521, 13.264], [-7.927, -4.102, 13.259], [-6.825, -6.38, 13.913], [-6.821, 1.196, 13.854], [-3.59, -4.878, 14.014], [-2.619, 0.774, 14.338], [-5.733, -0.69, 14.308], [-2.543, -6.804, 14.341], [-5.793, 3.072, 14.393], [-2.573, -2.968, 14.532], [-5.766, -4.513, 14.606], [-3.638, -8.663, 14.876], [-3.619, -1.072, 14.992], [-6.774, -2.573, 14.915], [-4.789, -6.454, 15.537], [-4.841, 1.208, 15.541], [-7.941, -0.336, 15.526], [-1.147, -1.848, 15.951], [-4.401, -3.295, 16.002], [-7.654, -4.873, 15.948], [-2.38, 0.405, 16.578], [-5.573, -1.07, 16.578], [-8.775, -2.613, 16.565], [-3.427, 2.319, 16.994], [-6.604, 0.824, 17.034], [-3.406, -5.218, 16.926], [-0.214, 0.057, 17.137], [-3.413, -1.435, 17.225], [-6.612, -2.956, 17.148], [-5.578, 2.695, 17.63], [-2.363, -3.353, 17.572], [-5.58, -4.881, 17.555], [-4.414, -7.134, 18.186], [-4.402, 0.448, 18.233], [-7.606, -1.072, 18.182], [-1.574, -1.069, 18.642], [-4.82, -2.603, 18.634], [-7.996, -4.111, 18.614], [-6.815, -6.354, 19.243], [-6.839, 1.203, 19.255], [-3.618, -4.848, 19.173], [-2.567, 0.81, 19.712], [-5.81, -0.723, 19.669], [-2.581, -6.757, 19.62], [-5.781, 3.057, 19.865], [-2.597, -2.973, 19.803], [-5.768, -4.486, 19.807], [-3.61, -8.615, 20.266], [-3.624, -1.068, 20.255], [-6.836, -2.597, 20.258], [-4.757, -6.337, 20.862], [-4.798, 1.146, 20.842], [-8.052, -0.324, 20.842], [-1.222, -1.826, 21.302], [-4.365, -3.39, 21.303], [-7.595, -4.827, 21.272], [-2.322, 0.439, 21.974], [-5.623, -1.154, 21.893], [-8.778, -2.572, 21.85], [-3.408, 2.345, 22.251], [-6.639, 0.789, 22.277], [-3.397, -5.227, 22.426], [-0.142, 0.091, 22.5], [-3.388, -1.454, 22.47], [-6.677, -2.998, 22.542], [-5.58, 2.693, 22.883], [-2.348, -3.372, 22.981], [-5.574, -4.876, 22.949]]}, "structure_relaxed_in_r2scan": {"lattice_angstrom": [[-6.409, 4.532, 0.0], [-3.205, -9.064, 0.0], [-0.926, 5.804, 36.799]], "species": ["Ni", "Ni", "Ni", "Ni", "Ni", "Ni", "Ni", "Ni", "Ni", "Si", "Si", "Si", "Si", "Si", "Si", "Ni", "Ni", "Ni", "Ni", "Ni", "Ni", "Ni", "Ni", "Ni", "P", "P", "P", "P", "P", "B", "P", "B", "B", "B", "P", "P", "B", "B", "P", "P", "B", "B", "B", "P", "B", "P", "B", "P", "B", "P", "B", "P", "B", "P", "B", "P", "B", "P", "B", "P", "B", "P", "B", "P", "B", "P", "B", "P", "B", "P", "B", "P", "B", "P", "B", "P", "B", "P", "B", "P", "B", "P", "B", "P", "B", "P", "B", "P", "B", "P", "B", "P", "B", "P", "B", "P", "B", "P", "B", "P", "B", "P", "B", "P", "B", "P", "B", "P", "B", "P", "B", "P", "B", "P", "B", "P", "B", "P", "B", "P", "B", "P", "B", "P", "P", "B", "B", "B", "B", "P", "P", "B", "P", "P", "B", "P", "P", "B", "B", "B", "B", "P", "P", "P", "P", "Ni", "Ni", "Ni", "Ni", "Ni", "Ni", "Ni", "Ni", "Si", "Si", "Si", "Si", "Si", "Si", "Ni", "Ni", "Ni", "Ni", "Ni", "Ni", "Ni", "Ni", "Ni", "Ni", "Ni", "Ni", "Si", "Si", "Si", "Si", "Si", "Si", "Ni", "Ni", "Ni", "Ni", "Ni", "Ni", "Ni", "Ni", "Ni", "Ni", "Ni", "Ni", "Si", "Si", "Si", "Si", "Si", "Si", "Ni", "Ni", "Ni", "Ni", "Ni", "Ni", "Ni", "Ni", "Ni", "Ni", "Ni", "Ni", "Si", "Si", "Si", "Si", "Si", "Si", "Ni", "Ni", "Ni", "Ni", "Ni", "Ni", "Ni", "Ni", "Ni", "Ni", "Ni", "Ni", "Si", "Si", "Si", "Si", "Si", "Si", "Ni", "Ni", "Ni"], "cartesian_positions_angstrom": [[-3.524, -5.373, -13.424], [-6.491, 0.666, -13.202], [-3.58, 2.049, -13.166], [-3.822, -8.4, -12.952], [-6.974, -2.393, -12.882], [-4.002, -0.68, -12.667], [-2.734, -3.028, -12.371], [-5.811, -4.713, -12.334], [-5.984, 2.988, -12.157], [-1.704, -4.993, -12.055], [-4.799, -6.737, -11.791], [-4.827, -2.744, -11.669], [-7.991, -4.233, -11.57], [-1.794, -1.142, -11.562], [-5.006, 1.036, -11.29], [-6.155, -0.913, -11.026], [-3.724, -4.888, -10.958], [-7.025, -6.19, -10.81], [-7.315, 1.386, -10.726], [-8.446, -2.239, -10.742], [-2.864, 0.617, -10.487], [-3.621, -8.669, -10.507], [-6.312, -3.465, -10.136], [-3.289, -2.858, -9.933], [-4.866, -7.082, -9.052], [-3.173, -5.67, -8.966], [-3.191, -0.955, -8.9], [-6.456, 3.472, -8.86], [-6.403, -1.135, -8.854], [-1.604, -2.228, -8.838], [-6.442, -5.482, -8.818], [-4.796, 2.444, -8.85], [-4.8, -2.186, -8.75], [-7.964, -2.27, -8.766], [-4.801, 1.179, -7.3], [-1.608, -3.392, -7.268], [-6.399, 0.048, -7.258], [-3.212, -4.537, -7.256], [-8.031, -3.398, -7.207], [-4.783, -3.368, -7.201], [-3.236, -0.015, -7.17], [-0.002, -0.027, -7.17], [-6.393, -4.468, -7.155], [-1.615, 1.036, -7.084], [-4.808, -2.261, -5.589], [-6.412, -5.66, -5.605], [-4.806, 2.265, -5.63], [-6.404, -1.114, -5.638], [-1.613, -2.277, -5.619], [-3.202, -5.66, -5.632], [-4.81, -6.778, -5.596], [-3.221, -1.147, -5.592], [-8.013, -2.254, -5.611], [-6.411, 3.379, -5.597], [-3.205, 0.0, -4.006], [-4.807, -3.399, -4.006], [-6.409, -4.532, -4.006], [-4.807, 1.133, -4.006], [0.0, 0.0, -4.006], [-1.602, -3.399, -4.006], [-3.205, -4.532, -4.006], [-1.602, 1.133, -4.006], [-6.409, 0.0, -4.006], [-8.012, -3.399, -4.006], [-4.807, -6.798, -2.403], [-3.205, -1.133, -2.403], [-4.807, -2.266, -2.403], [-6.409, -5.665, -2.403], [-8.012, -2.266, -2.403], [-6.409, 3.399, -2.403], [-1.602, -2.266, -2.403], [-3.205, -5.665, -2.403], [-4.807, 2.266, -2.403], [-6.409, -1.133, -2.403], [-3.205, -4.532, -0.801], [-1.602, 1.133, -0.801], [-3.205, 0.0, -0.801], [-4.807, -3.399, -0.801], [-6.409, 0.0, -0.801], [-8.012, -3.399, -0.801], [0.0, 0.0, -0.801], [-1.602, -3.399, -0.801], [-6.409, -4.532, -0.801], [-4.807, 1.133, -0.801], [-1.602, -2.266, 0.801], [-3.205, -5.665, 0.801], [-4.807, -6.798, 0.801], [-3.205, -1.133, 0.801], [-4.807, 2.266, 0.801], [-6.409, -1.133, 0.801], [-8.012, -2.266, 0.801], [-6.409, 3.399, 0.801], [-4.807, -2.266, 0.801], [-6.409, -5.665, 0.801], [0.0, 0.0, 2.403], [-1.602, -3.399, 2.403], [-3.205, -4.532, 2.403], [-1.602, 1.133, 2.403], [-6.409, -4.532, 2.403], [-4.807, 1.133, 2.403], [-6.409, 0.0, 2.403], [-8.012, -3.399, 2.403], [-3.205, 0.0, 2.403], [-4.807, -3.399, 2.403], [-8.012, -2.266, 4.006], [-6.409, 3.399, 4.006], [-1.602, -2.266, 4.006], [-3.205, -5.665, 4.006], [-4.807, -2.266, 4.006], [-6.409, -5.665, 4.006], [-4.807, 2.266, 4.006], [-6.409, -1.133, 4.006], [-4.807, -6.798, 4.006], [-3.205, -1.133, 4.006], [-6.424, -0.001, 5.611], [-8.011, -3.39, 5.631], [-0.006, 0.025, 5.562], [-1.622, -3.4, 5.619], [-3.203, -0.001, 5.626], [-4.806, -3.393, 5.623], [-6.408, -4.536, 5.628], [-4.807, 1.108, 5.568], [-3.212, -4.536, 5.626], [-1.606, 1.141, 5.615], [-6.409, 3.375, 7.087], [-4.822, 2.246, 7.108], [-1.62, -2.225, 7.196], [-4.816, -2.23, 7.218], [-4.791, -6.795, 7.231], [-6.424, -1.13, 7.233], [-6.42, -5.698, 7.238], [-8.015, -2.242, 7.25], [-3.203, -5.651, 7.271], [-3.231, -1.097, 7.296], [-6.322, 4.429, 8.664], [-4.907, 1.151, 8.72], [-4.865, -3.403, 8.769], [-6.437, -4.523, 8.782], [-6.428, -0.034, 8.832], [-3.204, -4.417, 8.797], [-3.202, 0.156, 8.852], [-1.576, -3.313, 8.865], [-4.72, -7.98, 8.859], [-8.038, -3.42, 8.863], [-5.628, 2.918, 9.923], [-4.733, -6.315, 10.391], [-8.016, -0.398, 10.363], [-5.56, -1.161, 10.638], [-7.193, -4.956, 10.74], [-1.191, -2.074, 10.743], [-4.349, -3.464, 10.834], [-2.349, 0.319, 10.875], [-8.572, -2.751, 10.965], [-3.378, -1.545, 11.482], [-6.434, -2.988, 11.717], [-3.273, -5.404, 11.806], [-3.255, 2.193, 11.724], [-6.504, 0.604, 11.701], [-0.173, 0.018, 11.777], [-5.486, 2.58, 12.18], [-2.356, -3.46, 12.372], [-5.432, -4.937, 12.426], [-4.314, 0.251, 12.709], [-4.301, -7.278, 12.865], [-7.494, -1.257, 12.853], [-1.654, -1.058, 13.208], [-4.715, -2.526, 13.288], [-7.967, -4.082, 13.249], [-6.832, -6.376, 13.919], [-6.782, 1.18, 13.877], [-3.586, -4.872, 14.056], [-2.588, 0.779, 14.326], [-5.726, -0.714, 14.344], [-2.535, -6.79, 14.359], [-5.793, 3.09, 14.397], [-2.55, -2.959, 14.526], [-5.781, -4.495, 14.56], [-3.617, -8.646, 14.922], [-3.589, -1.061, 14.966], [-6.782, -2.586, 14.944], [-4.813, -6.422, 15.549], [-4.815, 1.207, 15.55], [-7.929, -0.336, 15.537], [-1.121, -1.854, 15.96], [-4.399, -3.319, 16.0], [-7.629, -4.885, 15.977], [-2.371, 0.411, 16.582], [-5.563, -1.081, 16.593], [-8.77, -2.612, 16.584], [-3.419, 2.312, 17.013], [-6.588, 0.821, 17.03], [-3.398, -5.221, 16.922], [-0.205, 0.05, 17.158], [-3.397, -1.449, 17.188], [-6.61, -2.964, 17.165], [-5.567, 2.688, 17.642], [-2.353, -3.358, 17.562], [-5.572, -4.882, 17.559], [-4.4, -7.133, 18.19], [-4.384, 0.421, 18.232], [-7.587, -1.076, 18.188], [-1.589, -1.073, 18.639], [-4.812, -2.584, 18.636], [-8.0, -4.106, 18.623], [-6.812, -6.352, 19.251], [-6.837, 1.2, 19.254], [-3.617, -4.85, 19.159], [-2.565, 0.81, 19.692], [-5.801, -0.712, 19.684], [-2.577, -6.748, 19.632], [-5.784, 3.057, 19.864], [-2.595, -2.978, 19.794], [-5.764, -4.478, 19.801], [-3.611, -8.619, 20.248], [-3.612, -1.072, 20.257], [-6.825, -2.589, 20.255], [-4.764, -6.328, 20.849], [-4.793, 1.16, 20.834], [-8.068, -0.311, 20.838], [-1.213, -1.838, 21.297], [-4.355, -3.399, 21.292], [-7.582, -4.84, 21.258], [-2.315, 0.431, 21.947], [-5.594, -1.152, 21.9], [-8.773, -2.589, 21.852], [-3.39, 2.338, 22.246], [-6.639, 0.768, 22.269], [-3.398, -5.24, 22.43], [-0.137, 0.076, 22.474], [-3.376, -1.46, 22.467], [-6.664, -2.982, 22.533], [-5.577, 2.678, 22.847], [-2.348, -3.369, 22.975], [-5.588, -4.866, 22.938]]}}], "notes_on_the_results": {"notes": ["in cell 2 the two interfaces together are rich in the semiconductor's anions, as the search could choose among a face's endings and add atoms; a real contact with fewer to draw on could have another barrier", "the search could add or remove atoms at the chemical potentials given, as if from a reservoir, and the interface energy includes what that gained; had the two crystals been their only source, with pure elements left over, the same cells would give 2.25 J/m², or less if those elements reacted in turn"]}, "run_times": ["structure search with the learned potential PET-MAD, 2 runs (170 to 234 atoms): 754 to 1,157 s each on 16 vCPUs (AMD EPYC, Intel Xeon).", "r²SCAN relaxation in our DFT code, 2 runs (170 to 234 atoms): 88 to 168 s each on 16 vCPUs (AMD EPYC).", "r²SCAN single point in our DFT code (170 atoms): 885 s on 16 vCPUs (AMD EPYC).", "r²SCAN single point in our DFT code (234 atoms): 483 s on 16 vCPUs (Intel Xeon)."]}